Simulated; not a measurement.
{"formula": "Y2Sc5Ir3", "space_group": "Cmc2_1", "property": "relaxed structure and formation energy", "method": {"name": "r²SCAN", "program": "dft", "known_error": "On alloys and other crystals with few anions or none in our tests, it missed measured formation enthalpies by 0.05 eV per atom and volumes by 1.5% on average. Its competing phases and elements may have used any of our builds. Put on one zero, their energies agreed within 0.13 meV per atom in nine of ten, but about one magnetic run in fifty ended in another state."}, "notes": ["A learned potential took the relaxation's first steps, and DFT finished it. No distortion of lower symmetry was looked for, except any that an order of spins or orbitals brings, so the crystal may be unstable against one.", "The values with spin–orbit coupling rest on a further run, with no atom moved. All the others leave it out.", "The hull is built from a list of measured and predicted phases of these elements, in the same method. Most of those were relaxed by a learned potential and then loosely by DFT, which in a few left the potential's cell as it was.", "In our tests the cohesive energies of 22 transition metals missed by 0.4 eV per atom on average, and a compound carries its elements' errors in proportion.", "The states at the Fermi level are averaged over about 0.1 eV.", "A label such as Y1 counts that element's sites, in the structure's order.", "The formation energy is relative to hcp Y (ferromagnetic in r²SCAN, unlike the real metal; the moments lower that metal by about 40 meV per Y atom), hcp Sc (ferromagnetic in r²SCAN, unlike the real metal; the moments lower that metal by about 40 meV per Sc atom) and fcc Ir.", "Our list of phases has no other structure of this formula, so none was compared."], "values": {"formation_energy_eV_per_atom": -0.755, "energy_above_hull_meV_per_atom": 36, "cohesive_energy_eV_per_atom": 5.73, "band_gap_eV": 0.0, "states_at_fermi_level_per_eV_per_atom": 1.01, "unenhanced_sommerfeld_coefficient_mJ_per_K2_per_mol_of_atoms": 2.39, "density_g_per_cm3": 7.6, "volume_Å3_per_atom": 21.38, "magnetic_order": "none", "formation_energy_with_spin_orbit_eV_per_atom": -0.754, "band_gap_with_spin_orbit_eV": 0.0, "states_at_fermi_level_with_spin_orbit_per_eV_per_atom": 1.02, "dimensions_of_bonding": 3, "is_polar": true, "nearest_neighbours_Å": {"Sc–Ir": 2.6, "Y–Ir": 2.9}, "neighbours": {"Y1": "5 Ir (1 at 2.90, 2 at 3.06 and 2 at 3.29 Å), 8 Sc at 3.27 to 3.57 Å and 2 Y at 3.60 Å", "Y2": "3 Ir (1 at 3.00 and 2 at 3.02 Å) and 10 Sc at 3.10 to 3.68 Å", "Sc1": "3 Ir (1 at 2.69 and 2 at 2.83 Å), 5 Sc (2 at 3.23, 2 at 3.30 and 1 at 3.42 Å) and 4 Y (1 at 3.27, 2 at 3.41 and 1 at 3.45 Å)", "Sc2 and Sc4": "4 Ir at 2.64 to 3.01 Å, 5 Sc at 3.07 to 3.25 Å and 3 Y at 3.28 to 3.68 Å", "Sc3": "3 Ir at 2.67 Å, 4 Sc (1 at 3.07, 2 at 3.11 and 1 at 3.42 Å) and 3 Y (2 at 3.10 and 1 at 3.47 Å)", "Sc5": "4 Ir (1 at 2.60, 1 at 2.78 and 2 at 2.88 Å), 3 Sc (1 at 3.19 and 2 at 3.30 Å) and 5 Y (1 at 3.22, 2 at 3.30 and 2 at 3.35 Å) [distorted cuboctahedron]", "Ir1": "6 Sc at 2.69 to 3.01 Å and 3 Y (1 at 2.90 and 2 at 3.02 Å)", "Ir2": "7 Sc at 2.67 to 2.89 Å and 1 Y at 3.00 Å", "Ir3": "5 Sc at 2.60 to 2.83 Å and 4 Y (2 at 3.06 and 2 at 3.29 Å)"}, "lowest_mixture_of_other_formulas": [{"formula": "YScIr", "space_group": "Pnma", "share_of_atoms": 0.485, "formation_energy_eV_per_atom": -0.846, "structure_is_by_analogy": true}, {"formula": "Sc11Ir4", "space_group": "Fm-3m", "share_of_atoms": 0.462, "formation_energy_eV_per_atom": -0.746, "structure_is_from": "the Materials Project"}, {"formula": "Y5Ir2", "space_group": "C2/c", "share_of_atoms": 0.054, "formation_energy_eV_per_atom": -0.685, "structure_is_from": "the Materials Project"}], "energy_above_that_mixture_meV_per_atom": 36}, "structure": {"cell": {"a": 4.622, "b": 27.348, "c": 6.767}, "sites": [["Y", "4a", 0, 0.0225, 0], ["Y", "4a", 0, 0.3297, 0.1059], ["Sc", "4a", 0, 0.0996, 0.3695], ["Sc", "4a", 0, 0.201, 0.9488], ["Sc", "4a", 0, 0.2244, 0.3927], ["Sc", "4a", 0, 0.3788, 0.5474], ["Sc", "4a", 0, 0.4465, 0.1642], ["Ir", "4a", 0, 0.1112, 0.7645], ["Ir", "4a", 0, 0.2861, 0.6988], ["Ir", "4a", 0, 0.456, 0.7826]], "relaxed_in": "r²SCAN", "before_relaxation": {"source": "a calculated one from the Alexandria database", "space_group": "Cmc2_1", "cell": {"a": 4.622, "b": 27.382, "c": 6.81}, "sites": [["Y", "4a", 0, 0.0222, 0], ["Y", "4a", 0, 0.3291, 0.1063], ["Sc", "4a", 0, 0.1, 0.3692], ["Sc", "4a", 0, 0.2013, 0.9471], ["Sc", "4a", 0, 0.2242, 0.39], ["Sc", "4a", 0, 0.3789, 0.5467], ["Sc", "4a", 0, 0.4462, 0.1651], ["Ir", "4a", 0, 0.1111, 0.7646], ["Ir", "4a", 0, 0.2862, 0.6962], ["Ir", "4a", 0, 0.4562, 0.7828]]}}, "notes_on_the_results": {"notes": ["The relaxed crystal is itself among the listed phases, one from Alexandria.", "No lower state came from starting with parallel or opposed spins."]}, "run_times": {"relaxation_and_ground_state": ["The learned potential PET-MAD, first guess at the structure, which DFT may not use (20 atoms): 16 s on 4 vCPUs (AMD EPYC).", "r²SCAN single point, 2 runs (20 atoms): 22 s (80 k-points, light settings) and 40 s (20 k-points, spin-polarised) on 4 vCPUs (AMD EPYC).", "r²SCAN single point, 20 runs (20 atoms): from 17 s to 94 s (both of those: 80 k-points, spin-polarised, light settings) on 16 vCPUs, summing to 14 min.", "r²SCAN relaxation (20 atoms, 120 k-points, 6 steps): 49 s on 16 vCPUs (Intel Xeon).", "r²SCAN single point with band energies (20 atoms, 120 k-points, bands at 123 k-points): 43 s on 16 vCPUs (Intel Xeon).", "r²SCAN single point with density of states (20 atoms, 100 k-points, 800-point k-mesh for the density of states): 59 s on 16 vCPUs (Intel Xeon).", "r²SCAN+SOC single point with density of states (20 atoms, 100 k-points, 800-point k-mesh for the density of states): 4.9 min on 16 vCPUs (Intel Xeon).", "Together these used 5.7 vCPU-hours."]}}